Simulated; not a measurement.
{"formula": "NbZn2", "space_group": "P6_3/mmc", "property": "relaxed structure and formation energy", "method": {"name": "r²SCAN", "program": "dft", "known_error": "On alloys and other crystals with few anions or none in our tests, it missed measured formation enthalpies by 0.05 eV per atom and volumes by 1.5% on average. Its competing phases and elements may have used any of our builds. Put on one zero, their energies agreed within 0.13 meV per atom in nine of ten, but about one magnetic run in fifty ended in another state."}, "notes": ["A learned potential took the relaxation's first steps, and DFT finished it. No distortion of lower symmetry was looked for, except any that an order of spins or orbitals brings, so the crystal may be unstable against one.", "The hull is built from a list of measured and predicted phases of these elements, in the same method. Most of those were relaxed by a learned potential and then loosely by DFT, which in a few left the potential's cell as it was.", "In our tests the cohesive energies of 22 transition metals missed by 0.4 eV per atom on average, and a compound carries its elements' errors in proportion.", "The states at the Fermi level are averaged over about 0.1 eV.", "A label such as Zn1 counts that element's sites, in the structure's order.", "A crystal with this formula and space group has been made, but this one began from another, predicted structure, and needn't have the same arrangement of atoms.", "The formation energy is relative to bcc Nb and hcp Zn."], "values": {"formation_energy_eV_per_atom": -0.228, "energy_above_hull_meV_per_atom": 0, "cohesive_energy_eV_per_atom": 3.35, "band_gap_eV": 0.0, "states_at_fermi_level_per_eV_per_atom": 0.39, "unenhanced_sommerfeld_coefficient_mJ_per_K2_per_mol_of_atoms": 0.91, "density_g_per_cm3": 8.4, "volume_Å3_per_atom": 14.74, "magnetic_order": "none", "dimensions_of_bonding": 3, "is_polar": false, "nearest_neighbours_Å": {"Zn–Zn": 2.43, "Nb–Zn": 2.91}, "neighbours": {"Nb": "12 Zn (6 at 2.91, 3 at 2.93 and 3 at 2.96 Å) and 4 Nb (1 at 2.92 and 3 at 3.11 Å)", "Zn1": "6 Zn at 2.51 Å and 6 Nb at 2.96 Å [icosahedron]", "Zn2": "6 Zn (2 at 2.43, 2 at 2.51 and 2 at 2.60 Å) and 6 Nb (4 at 2.91 and 2 at 2.93 Å) [icosahedron]"}, "lowest_mixture_of_other_formulas": [{"formula": "NbZn3", "space_group": "Pm-3m", "share_of_atoms": 0.606, "formation_energy_eV_per_atom": -0.203, "structure_is_from": "the Materials Project"}, {"formula": "Nb6Zn7", "space_group": "R-3m", "share_of_atoms": 0.394, "formation_energy_eV_per_atom": -0.204, "structure_is_from": "the Materials Project"}], "energy_above_that_mixture_meV_per_atom": -25}, "structure": {"cell": {"a": 5.034, "c": 8.06}, "sites": [["Nb", "4f", "1/3", "2/3", 0.0689], ["Zn", "2a", 0, 0, 0], ["Zn", "6h", 0.8275, 0.655, 0.25]], "relaxed_in": "r²SCAN", "before_relaxation": {"source": "a calculated one from the Alexandria database", "space_group": "P6_3/mmc", "cell": {"a": 5.083, "c": 8.131}, "sites": [["Nb", "4f", "1/3", "2/3", 0.0699], ["Zn", "2a", 0, 0, 0], ["Zn", "6h", 0.8272, 0.6544, 0.25]]}}, "notes_on_the_results": {"notes": ["Another structure of this formula, one built by analogy with a form of NbBe₂, in space group Fd-3m, lies 4 meV per atom below the crystal, which counts as a tie, and has nearly the same volume.", "The relaxed crystal is itself among the listed phases.", "No lower state came from starting with parallel or opposed spins."]}, "run_times": {"relaxation_and_ground_state": ["The learned potential PET-MAD, first guess at the structure, which DFT may not use (12 atoms): 14 s on 4 vCPUs (AMD EPYC).", "r²SCAN single point, 10 runs (12 atoms): from 8 s to 20 s (both of those: 245 k-points, spin-polarised, light settings) on 4 vCPUs, summing to 2.2 min.", "r²SCAN single point, 2 runs (24 atoms, 120 k-points, spin-polarised, light settings): 9 to 20 s each on 16 vCPUs.", "r²SCAN relaxation, 2 runs (12 atoms, 5 steps): 7 s (320 k-points) and 7 s (600 k-points) on 16 vCPUs.", "r²SCAN single point with band energies (12 atoms, 320 k-points, bands at 125 k-points): 7 s on 16 vCPUs (AMD EPYC).", "Together these used 23 vCPU-minutes."]}}